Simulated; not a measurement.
{"conductor": "Al3Sc (L12)", "fault": "Sc-rich antiphase boundary on (1 0 0), with the vector 1/2[1 -1 0]", "series": ["Planar faults in Al3Sc (L12)"], "method_of_the_energies": "Plane-wave PAW DFT in our DFT code, at 0 K, without vibrations or spin–orbit coupling. The periodic cell has 36 atoms, and two faults about 19 Å apart, which an inversion makes alike. r²SCAN relaxed its atoms (to 0.015 eV/Å, on a coarser mesh, and without the program's test for saddles) and its third vector. The energies are single points on a mesh of 728 k-points in the whole zone, in 2 layers along the normal, with a Gaussian smearing of 0.15 eV extrapolated to none, and with the search for lower electronic states on. Those in PBEsol and RPBE are on r²SCAN's structures, scaled evenly to each method's own bulk volume. The plane waves fade out smoothly around 450 eV in r²SCAN, 450 eV in PBEsol and 450 eV in RPBE. The fault's energy is the excess over the perfect crystal, on the same k-points in the plane, so that much of their error cancels. This fault is off the crystal's composition, so its energy depends on the chemical potential of Al. It's given at that of elemental Al, the highest possible, at which the compound needn't be stable. It falls by 1.92 J/m² for each eV by which that potential is lower.", "method_of_the_resistance": "Landauer transmission at zero bias between two semi-infinite perfect crystals, from plane-wave PAW DFT in our DFT code, in r²SCAN, PBEsol and LAK (the meta-GGA of Lebeda, Aschebrock and Kümmel), all on one structure. The junction's potential comes from a slab of 50 atoms, with about 15 Å or more of each crystal, k-points that span 38 Å or more, a Gaussian smearing of 0.1 eV and no search for lower electronic states. The program then solved that slab again with Fermi–Dirac occupations at 300 K, on k-points that it chose for an error of 2% in the resistance (324 inequivalent ones in r²SCAN, where the table of runs counts the first run's). Each crystal's potential comes from a bulk run of its own. The plane waves fade out smoothly around 330 eV in r²SCAN, 300 eV in PBEsol and 570 eV in LAK. The conductance per area, G, is averaged over the electrons' energies at 300 K, with the atoms at rest, and is summed over 1,316 inequivalent k-points in r²SCAN, which the program refined. With G₁ and G₂ the perfect crystals' ballistic conductances, the specific resistance is 1/G − (1/G₁ + 1/G₂)/2, a formula that takes the arriving electrons' directions to be randomised. 1 fΩ m² is 10⁻¹⁵ Ω m². The junction is one fault of the periodic cell, cut midway to the next on each side, and not relaxed again.", "structure_found_by": "The crystal above a plane was moved by the vector, which has a part along the normal, so that atomic layers are missing or doubled there. The plane's place was chosen to leave it Sc-rich. r²SCAN relaxed that from a shaken start, in its smallest repeat. So it's the sharp fault, with no search for a wider or rebuilt one.", "tests": "For four faults in Cu, Ru and NiAl, a cell about 1.5 times as long, on finer meshes, changed the energy by under 1% and the resistance by under 3%. On 15 ordered grain boundaries in 11 conductors, 25 Å of each crystal in the slab changed the resistance by at most 0.5%. As a second code, SIESTA with TBtrans repeated 21 of our smaller general boundaries and faults in PBEsol, on the same structures and by the same formula. Of those, 9 had guests, and all were drawn at random. Our DFT code's whole resistance differed from SIESTA's by a median 0.9%, and by at most 19%.", "lab_check": "We found no usable measurement of the resistance of a boundary or fault in such a compound. On elemental metals' clean boundaries this method missed its lab check, as in earlier studies, since real polycrystals resisted up to several times as much. These energies haven't been compared with measurements.", "geometry": {"r²SCAN_lattice_constants_A": [4.087, 4.087, 4.087], "further_slide_as_it_relaxed_A": 0.0, "Al_atoms_beyond_the_formula's_per_nm2": -12.0}, "energy_at_the_chemical_potential_of_elemental_Al_J_m2": {"r²SCAN": 1.065, "PBEsol": 1.023, "RPBE": 0.892}, "resistance": {"r²SCAN": {"specific_resistance_fOhm_m2": 2.62, "conductance_per_fOhm_m2": 0.2304, "perfect_crystal's_ballistic_conductance_per_fOhm_m2": 0.58, "percent_of_channels_reflected": 60.3, "program's_estimate_of_the_k_sum's_error_in_the_conductance_percent": 1.4}, "PBEsol": {"specific_resistance_fOhm_m2": 2.68, "conductance_per_fOhm_m2": 0.2272, "perfect_crystal's_ballistic_conductance_per_fOhm_m2": 0.582, "percent_of_channels_reflected": 61.0, "program's_estimate_of_the_k_sum's_error_in_the_conductance_percent": 1.5}, "LAK": {"specific_resistance_fOhm_m2": 2.56, "conductance_per_fOhm_m2": 0.2336, "perfect_crystal's_ballistic_conductance_per_fOhm_m2": 0.58, "percent_of_channels_reflected": 59.7, "program's_estimate_of_the_k_sum's_error_in_the_conductance_percent": 1.5}}, "its_range_across_methods_as_percent_of_their_mean": 4.8, "resistivity_that_one_such_fault_across_a_line_every_10_nm_would_add_uOhm_cm": {"r²SCAN": 26.2, "PBEsol": 26.8, "LAK": 25.6}, "copper_by_the_same_methods": {"of": "the mean of six asymmetric high-angle grain boundaries", "specific_resistance_fOhm_m2": {"r²SCAN": 0.185, "PBEsol": 0.184, "LAK": 0.19}, "this_one's_over_that": {"r²SCAN": 14, "PBEsol": 15, "LAK": 13}}, "the_fault": {"about": "In r²SCAN, against the perfect crystal with as many atoms, so that the excess volume and the changes in pairs include the change of composition. An atom is disturbed if its dozen or so nearest neighbours lie, as a root mean square, over 0.29 Å from their places on either side, where one of the wrong element counts as missing.", "repeat's_area_A2": 16.7, "excess_volume_A3_per_A2": 0.27, "disturbed_atoms_per_nm2": 24.0, "thickness_of_their_layer_A": 2.4, "change_in_pairs_within_3.49_A_per_nm2": {"Al–Al": -24.0, "Al–Sc": 12.0, "Sc–Sc": 12.0}, "shortest_distances_A": {"Al–Al": {"here": 2.89, "in_the_bulk": 2.89}, "Al–Sc": {"here": 2.85, "in_the_bulk": 2.89}, "Sc–Sc": {"here": 3.13, "in_the_bulk": 4.09}}, "roomiest_hole's_distance_to_its_atoms_A": {"here": 2.05, "in_the_bulk": 2.04}}, "structure": {"repeat_in_the_plane_A": [[4.0866, 0.0, 0.0], [0.0, 4.0866, 0.0]], "lower_crystal": {"fills_the_heights_below_A": -1.022, "vectors_A": [[-4.0866, 0.0, 0.0], [0.0, -4.0866, 0.0], [0.0, 0.0, 4.0866]], "atoms_A": [["Sc", 0.0, 0.0, 0.0], ["Al", -2.043, -2.043, 0.0], ["Al", 0.0, -2.043, 2.043], ["Al", -2.043, 0.0, 2.043]]}, "atoms_between_A": [["Sc", 0.0, 0.0, 0.0], ["Al", 2.043, 2.043, 0.0], ["Al", 2.043, 0.0, 2.048], ["Al", 0.0, 2.043, 2.053], ["Al", 2.043, 2.043, 4.093], ["Sc", -0.001, 0.0, 4.101], ["Al", 2.042, -0.001, 6.142], ["Al", -0.001, 2.043, 6.157], ["Sc", -0.001, -0.001, 8.144], ["Al", 2.042, 2.043, 8.283], ["Al", -0.001, 2.042, 10.38], ["Sc", 2.043, -0.002, 10.52], ["Al", 2.043, 2.042, 12.507], ["Al", -0.001, -0.001, 12.522], ["Sc", 2.042, -0.002, 14.562], ["Al", -0.001, 2.041, 14.571], ["Al", 2.042, 2.041, 16.611], ["Al", -0.001, -0.002, 16.615], ["Sc", 2.042, -0.002, 18.664], ["Al", -0.001, 2.041, 18.664]], "upper_crystal": {"fills_the_heights_above_A": 19.685, "vectors_A": [[-4.0866, 0.0, 0.0], [0.0, -4.0866, 0.0], [0.0, 0.0, 4.0866]], "atoms_A": [["Sc", 2.042, -0.002, 18.664], ["Al", -0.001, -2.046, 18.664], ["Al", 2.042, -2.046, 20.707], ["Al", -0.001, -0.002, 20.707]]}}, "run_times": ["r²SCAN relaxation of the bulk, in our DFT code, 2 runs (1 to 4 atoms): 5 to 6 s each on 16 vCPUs (AMD EPYC).", "r²SCAN relaxation of the faulted cell, in our DFT code (36 atoms): 12 s on one H100.", "r²SCAN single points of the grains' perfect crystals, in our DFT code, 2 runs (4 atoms): 7 to 12 s each on one H200.", "r²SCAN single point of the bicrystal, in our DFT code (36 atoms): 21 s on one H200.", "PBEsol relaxation of the bulk, in our DFT code, 2 runs (1 to 4 atoms): 5 to 6 s each on 16 vCPUs (AMD EPYC).", "PBEsol single point of the bicrystal, in our DFT code (36 atoms): 19 s on one H100.", "PBEsol single points of the grains' perfect crystals, in our DFT code (4 atoms): 13 s on one H200.", "RPBE relaxation of the bulk, in our DFT code, 2 runs (1 to 4 atoms): 6 s each on 16 vCPUs (AMD EPYC).", "RPBE single point of the bicrystal, in our DFT code (36 atoms): 16 s on one H200.", "RPBE single points of the grains' perfect crystals, in our DFT code (4 atoms): 19 s on one H200.", "r²SCAN single point of elemental Al, in our DFT code (1 atoms): 7 s on one H200.", "PBEsol single point of elemental Al, in our DFT code (1 atoms): 6 s on 16 vCPUs (AMD EPYC).", "RPBE single point of elemental Al, in our DFT code (1 atoms): 6 s on 16 vCPUs (AMD EPYC).", "r²SCAN transmission in our DFT code (50 atoms): 52 s on one H200.", "PBEsol transmission in our DFT code (50 atoms): 43 s on one H100.", "LAK transmission in our DFT code (50 atoms): 68 s on one H200."]}